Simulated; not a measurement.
{"formula": "Zr2O(PO4)2", "space_group": "Cmce", "property": "surface energy and band edges", "of": {"face": "(1 0 0)", "termination": "2 O, with Zr2O5P2 at 1.17 Å beneath it as cut"}, "method": {"name": "r²SCAN on a slab, with HSE06 for the band edges that are marked so", "program": "dft", "known_error": "In our tests on ten faces, ionisation energies were on average 0.4 eV off in HSE06 and 0.8 in r²SCAN, and up to 1.1 and 1.7 too low (MgO), and seven faces' affinities 0.3 and 0.4 eV off on average, and up to 0.9 and 1.2; the surface energy is untested."}, "notes": ["The band edges are the crystal's own, and leave out the face's states in the gap.", "The cut breaks 7.7 Zr–O (2.18 Å) bonds per nm², for the two new faces together.", "The slab is bare and stoichiometric. A learned potential (PET-OMat) chose its cut and starting positions, from which r²SCAN relaxed it, with its middle held. A reconstruction may have been missed.", "The remaining notes are on the crystal's structure and ground state.", "The gap in r²SCAN is typically 20 to 30% too narrow, by our tests."], "values": {"surface_energy_J_per_m2": 0.61, "ionisation_energy_eV": 8.16, "electron_affinity_eV": 3.29, "ionisation_energy_hse06_eV": 8.99, "electron_affinity_hse06_eV": 2.96, "gap_at_face_eV": 4.47, "filled_surface_states_above_valence_top_eV": 0.41, "tensile_surface_stress_averaged_over_directions_N_per_m": 2.5, "outer_atoms_move_out_from_slab_middle_A": {"O": -0.04}}, "structure": {"cell": {"a": 6.666, "b": 8.704, "c": 11.925}, "sites": [["Zr", "8f", 0, 0.2057, 0.0627], ["P", "8f", 0, 0.1068, 0.3533], ["O", "4a", 0, 0, 0], ["O", "8f", 0, 0.0632, 0.6228], ["O", "8f", 0, 0.1383, 0.229], ["O", "16g", 0.1754, 0.1904, 0.415]], "relaxed_in": "r²SCAN", "starting_structure": "a measured one from the Crystallography Open Database", "slab": {"atoms": 156, "thickness_A": 20.0, "surface_cell": {"a": 8.7, "b": 11.92, "gamma": 90.0}}}, "ground_state": {"method": "r²SCAN", "program": "dft", "energy_above_hull_meV_per_atom": 0, "magnetic_order": "none"}, "run_times": {"this_property": ["The learned potential PET-OMat, first guess at the structure, which DFT may not use (26 atoms): 23 s on 4 vCPUs (AMD EPYC).", "The learned potential PET-OMat, screening and relaxations of candidate slabs, 4 runs: from 2.8 min (at most 128 atoms, 1 face) to 20 min (at most 128 atoms, 12 faces) on 16 vCPUs (AMD EPYC), summing to 35 min.", "r²SCAN relaxation in a fixed cell, 6 runs (cell with vacuum): from 13 s (26 atoms, 9 k-points, 7 steps) to 95 s (156 atoms, 4 k-points, 7 steps) on 16 vCPUs (AMD EPYC), summing to 5.9 min.", "r²SCAN single point, 7 runs (cell with vacuum): from 20 s (104 atoms, 2 k-points) to 2.5 min (156 atoms, 9 k-points) on 16 vCPUs, summing to 8.6 min.", "r²SCAN single point, 5 runs (26 atoms): from 17 s (48 k-points) to 38 s (72 k-points) on 4 vCPUs (AMD EPYC), summing to 2.2 min.", "r²SCAN single point with band energies, 3 runs (cell with vacuum): from 41 s (52 atoms, 16 k-points, bands at 24 k-points) to 4.6 min (156 atoms, 9 k-points, bands at 15 k-points) on 16 vCPUs (AMD EPYC), summing to 7.9 min.", "r²SCAN single point with band energies, 2 runs (26 atoms, bands at 1 k-point): 10 s (18 k-points) and 10 s (32 k-points) on 4 vCPUs (AMD EPYC).", "HSE06 single point with band energies (26 atoms, 18 k-points, bands at 4 k-points): 29 s on 16 vCPUs (AMD EPYC).", "HSE06 single point (104 atoms, 4 k-points, cell with vacuum): 33 min on 32 vCPUs (AMD EPYC).", "HSE06 single point, 2 runs (cell with vacuum): 1.8 min (26 atoms, 9 k-points) and 36 min (104 atoms, 2 k-points) on 16 vCPUs (AMD EPYC).", "Together these used 44 vCPU-hours.", "These runs were for 3 cuts of its faces together."]}}